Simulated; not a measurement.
{"formula": "UMo5O16", "space_group": "P2", "property": "magnetic ground state among collinear orders", "method": {"name": "r²SCAN+U (U = 1 eV on uranium and 2.7 eV on Mo)", "program": "dft", "known_error": "On oxides and halides of Ce and uranium we have tested it on only two measured magnets, which are too few to give its error."}, "notes": ["The moments are spins alone, and a site's is that within a sphere whose radius is about 0.4 of its atom's shortest bond. That holds only a third to three quarters of a 4d or 5d ion's spin.", "A label such as Mo1 counts that element's sites, in the structure's order.", "The values with spin–orbit coupling rest on a further run, with no atom moved and the spins started along c. All the others leave it out.", "The moments on uranium are the spins alone, without the orbital moment, which opposes the spin and is usually as large or larger. The real moments on uranium, and their order, may be quite different, or they may vanish.", "The gap in r²SCAN+U may be too narrow, but a U on Mo or W can also open a gap in a crystal that is really a metal."], "caution": "Some of these results are doubtful; see the notes after them.", "values": {"magnetic_order": "antiferromagnetic", "kind_of_order_is_decided_in_this_method": true, "net_moment_μB_per_formula_unit": 0.0, "site_moments_μB": {"U": [0.95, -0.95], "Mo1": [0.43, -0.43], "Mo3": [0.37, -0.37], "O2": [0.07, -0.07], "O6": [0.06, -0.06], "O9": [0.03, -0.03]}, "with_spin_orbit": {"sizes_of_spin_moments_μB": {"U": 0.87, "Mo": {"from": 0.02, "to": 0.43}}}, "without_it_on_the_same_k_points": {"sizes_of_spin_moments_μB": {"U": 0.95, "Mo": {"from": 0.02, "to": 0.43}}}, "list_of_orders": [{"order": "the ground state's order (spins opposed in none of the Mo3–U pairs at 3.62 Å, none of the Mo1–U pairs at 3.63 Å, none of the Mo1–Mo3 pairs at 3.68 Å, all of the U–U pairs at 4.12 Å and all of the Mo3–Mo3 pairs at 4.99 Å)", "energy_meV_per_magnetic_atom": -21}, {"order": "spins opposed in none of the Mo3–U pairs at 3.62 Å, none of the Mo1–U pairs at 3.63 Å, none of the Mo1–Mo3 pairs at 3.68 Å, none of the U–U pairs at 4.12 Å and all of the Mo3–Mo3 pairs at 4.99 Å", "energy_meV_per_magnetic_atom": -19.9}, {"order": "spins opposed in half of the Mo3–U pairs at 3.62 Å, none of the Mo1–U pairs at 3.63 Å, half of the Mo1–Mo3 pairs at 3.68 Å, none of the U–U pairs at 4.12 Å and all of the Mo3–Mo3 pairs at 4.99 Å", "energy_meV_per_magnetic_atom": -14.7}, {"order": "parallel spins", "energy_meV_per_magnetic_atom": 0}]}, "structure": {"cell": {"a": 7.201, "b": 4.122, "c": 9.889, "beta": 91.48}, "sites": [["U", "1a", 0, 0.002, 0], ["Mo", "1c", 0.5, 0.1079, 0], ["Mo", "2e", 0.2541, 0.1007, 0.3224], ["Mo", "2e", 0.2431, 0.9016, 0.6857], ["O", "1a", 0, 0.5019, 0], ["O", "1c", 0.5, 0.52, 0], ["O", "2e", 0.0062, 1.0015, 0.2472], ["O", "2e", 0.1905, 1.0106, 0.4948], ["O", "2e", 0.2525, 0.5141, 0.3173], ["O", "2e", 0.2407, 0.4908, 0.6813], ["O", "2e", 0.2876, 0.0204, 0.1213], ["O", "2e", 0.2873, -0.0001, 0.8774], ["O", "2e", 0.501, 0.0124, 0.3463]], "relaxed_in": "r²SCAN+U (U = 1 eV on uranium and 2.7 eV on Mo)", "starting_structure": "a measured one from the Crystallography Open Database"}, "ground_state": {"method": "r²SCAN+U", "program": "dft", "energy_above_hull_meV_per_atom": 0}, "notes_on_the_results": {"notes": ["By their coarse meshes of k-points, the list's energies can be several meV off.", "Spins are parallel out to 3.68 Å, and opposed in all of the Mo1–Mo1 pairs at 4.12 Å and in all of the Mo3–Mo3 pairs at 4.12 Å. The spins form (011) layers 1.8 to 2.0 Å apart, two up and two down. The pairs that O bridges at over 140° are U–O–U at 4.12 Å (180°), all opposed.", "This is the lowest state found from 19 collinear starts. The list's distances and energies, per magnetic atom, are from rougher runs with fewer k-points, on the structure relaxed from parallel spins. With the two compared states relaxed and with the full k-points, this state lies 24 meV per magnetic atom below parallel spins. The list leaves out further states, from −12.2 up. The atoms that count as magnetic here are all of the U and 3/5 of the Mo.", "The electrons with a U may settle in several states, and this is the lowest that a search found in this cell."]}}